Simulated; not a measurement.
{"formula": "Cs2KNp3S8", "space_group": "R3m", "property": "electric field gradients and quadrupole couplings", "method": {"name": "r²SCAN+rVV10", "program": "dft", "known_error": "In our tests on 74 crystals, none a known magnet or with a U, 83 quadrupole couplings lay typically 10% from the measured ones, but small ones can be far off, and in four salts with nearly degenerate d orbitals Fe's Mössbauer splittings were mostly 1.6 to 3 times too large."}, "notes": ["The gradients are for atoms at rest. Vzz is the tensor's principal value of largest size. A coupling is the size of eQVzz/h, for the isotope's tabulated quadrupole moment Q (Stone, IAEA, INDC(NDS)-0833, 2021). A site's number counts its element's sites in the structure's order.", "Spin–orbit coupling is left out, which can move the gradients at and beside Np. In our tests it moved some heavy elements' by next to nothing, and Bi's in Bi₂Se₃ by over half.", "The remaining notes are on the crystal's structure and ground state.", "A partly filled 5f shell has several states in r²SCAN, and a calculation can end in one that is up to 0.1 eV per atom above the lowest, with another gap and another ranking of the magnetic orders.", "The ground state's moments on neptunium are the spins alone, without the orbital moments that spin–orbit coupling brings. The real moments on neptunium, and their order, may be quite different, or they may vanish.", "r²SCAN puts the filled 5f levels of neptunium too high and the empty ones too low, so the real gap may be much wider than r²SCAN's.", "r²SCAN+rVV10 can choose the wrong magnetic order, or give one to a crystal that really has none."], "caution": "Some of these results are doubtful; see the notes after them.", "values": {"sites": {"Cs1": {"Vzz_1e21_V_per_m2": -15.7, "asymmetry": 0.05, "isotope": "133Cs", "quadrupole_coupling_size_MHz": 1.3, "highest_NQR_line_MHz": 0.278}, "Cs2": {"Vzz_1e21_V_per_m2": -12.4, "asymmetry": 0.05, "isotope": "133Cs", "quadrupole_coupling_size_MHz": 1.02, "highest_NQR_line_MHz": 0.219}, "K": {"Vzz_1e21_V_per_m2": -1.0, "asymmetry": 0.18, "Vzz_axis": "at 47° to its shortest bond (to S)", "isotope": "39K", "quadrupole_coupling_size_MHz": 1.46, "highest_NQR_line_MHz": 0.734}, "Np": {"Vzz_1e21_V_per_m2": null}, "S1": {"Vzz_1e21_V_per_m2": 1.5, "asymmetry": 0.88, "isotope": "33S", "quadrupole_coupling_size_MHz": 2.52, "highest_NQR_line_MHz": 1.41}, "S2": {"Vzz_1e21_V_per_m2": 1.42, "asymmetry": 0.15, "isotope": "33S", "quadrupole_coupling_size_MHz": 2.38, "highest_NQR_line_MHz": 1.19}, "S3": {"Vzz_1e21_V_per_m2": -1.99, "asymmetry": 0.71, "isotope": "33S", "quadrupole_coupling_size_MHz": 3.34, "highest_NQR_line_MHz": 1.81}, "S4": {"Vzz_1e21_V_per_m2": -2.37, "asymmetry": 0.62, "isotope": "33S", "quadrupole_coupling_size_MHz": 3.97, "highest_NQR_line_MHz": 2.11}}}, "structure": {"cell": {"a": 8.152, "c": 24.34}, "sites": [["Cs", "3a", 0, 0, 0], ["Cs", "3a", 0, 0, 0.3606], ["K", "3a", 0, 0, 0.6266], ["Np", "9b", 0.1662, 0.8338, 0.8328], ["S", "3a", 0, 0, 0.2237], ["S", "3a", 0, 0, 0.7712], ["S", "9b", 0.1509, 0.8491, 0.1106], ["S", "9b", 0.1815, 0.8185, 0.5568]], "relaxed_in": "r²SCAN+rVV10", "starting_structure": "a calculated one from the Alexandria database"}, "ground_state": {"method": "r²SCAN+rVV10", "program": "dft", "energy_above_hull_meV_per_atom": 101, "magnetic_order": "ferromagnetic", "kind_of_order_is_decided_in_this_method": false}, "notes_on_the_results": {"notes": ["In 10²¹ V/m², Vzz comes out as +26.1 (asymmetry 0.49) at Np. That isn't given as a value, since the f shell may be partly filled, and this calculation can't be relied on for which of its orbitals are filled.", "The gradients are those of the magnetic state, whose order, uneven filling of the orbitals or slight distortion can give a site a gradient or an asymmetry that the structure's symmetry forbids. Where it makes a site's atoms differ, the largest is given. Vzz runs from +25.1 to +26.1 at Np, from −1.99 to −1.73 at S3 and from −2.37 to −1.91 at S4. An NQR line leaves out the hyperfine field of that order, which would split it.", "Where the asymmetry is near 1, Vzz's sign and axis say little.", "The remaining notes are on the crystal's structure and ground state.", "The magnetic order is undecided, since an order that lay near or below parallel spins in rougher runs has no final run on this structure.", "A distortion to a lower symmetry strains the crystal by up to 1.2% and shifts atoms by up to 0.09 Å, which is averaged out in the structure that is given."]}, "run_times": {"this_property": ["r²SCAN+rVV10 single point with electric field gradients, with its SCF unconverged, 2 runs (28 atoms, 48 k-points, spin-polarised): 20 to 42 min each on 16 vCPUs (Intel Xeon).", "r²SCAN+rVV10 single point with electric field gradients (28 atoms, 48 k-points, spin-polarised): 26 min on 32 vCPUs (Intel Xeon).", "Together these used 30 vCPU-hours."]}}